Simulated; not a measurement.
{"formula": "VAlB4", "space_group": "Immm", "property": "optical response and colour of a metal", "method": {"name": "r²SCAN", "program": "dft", "known_error": "In our tests on 21 metals, its reflectance near 633 nm missed the measured one by 4 percentage points in the median, but by 19 to 28 in copper, TiN and AuAl₂, and in an earlier test by 38 in VN."}, "notes": ["The spectrum is that of independent particles, without local fields or spin–orbit coupling. The free electrons' damping isn't calculated, but taken as 0.1 eV. The transitions between bands are smeared by 0.1 eV, and their lifetimes, which would smooth peaks and dips, are left out.", "A reflectance is a flat surface's at normal incidence, and the colour is that of its mirror reflection in daylight. They and ε are means over polarisations. The film is free-standing and has that mean ε, and the sunlight is AM1.5G. The sphere is far smaller than the wavelength, and a value for a range is a mean over photon energy.", "These are the figures of the magnetic order that is given, and can change much with that order. The plasma energy and colour can be far off if the moments are false.", "The lowest plasmon is taken as the first energy at which ε₁ rises through zero with an ε₂ under 2, or under 5 if that zero is sharp.", "The remaining notes are on the crystal's structure and ground state.", "r²SCAN can give a metal moments that are too large, or that the real one lacks, and can choose the wrong order."], "values": {"unscreened_plasma_energy_of_free_electrons_eV": 3.49, "polarisation_of_plasmon_and_onset": "along b", "lowest_plasmon_eV": null, "interband_onset_eV": null, "reflectance_percent": {"450 nm": 40, "550 nm": 40, "633 nm": 47, "650 nm": 49}, "permittivity_at_633_nm": {"ε1": 1.9, "ε2": 14}, "interband_ε2": {"0.5 eV": 42, "0.75 eV": 29, "1 eV": 25, "1.25 eV": 23, "1.5 eV": 19, "2 eV": 14, "3 eV": 12, "5 eV": 11}, "colour_CIELAB": {"L*": 71, "a*": 5, "b*": 2, "C*": 6}, "sunlight_absorbed_by_an_opaque_piece_percent": 51, "daylight_through_a_10_nm_film_percent": 36, "width_of_hyperbolic_range_eV": null, "absorption_of_a_small_sphere_in_water_um2_per_um3": {"400 to 700 nm": 14, "700 to 1350 nm": 5.7}, "mean_interband_ε2_from_800_to_2500_nm": 26}, "structure": {"cell": {"a": 2.958, "b": 5.122, "c": 6.447}, "sites": [["V", "2a", 0, 0, 0], ["Al", "2c", 0.5, 0.5, 0], ["B", "8l", 0, 0.3348, 0.2485]], "relaxed_in": "r²SCAN", "starting_structure": "a calculated one from the Alexandria database"}, "ground_state": {"method": "r²SCAN", "program": "dft", "energy_above_hull_meV_per_atom": 22, "magnetic_order": "antiferromagnetic"}, "notes_on_the_results": {"notes": ["The free electrons' plasma energy is 3.49 eV (3.2 along a, 3.6 along b and 3.6 along c). The plasmon is given for light polarised along b, where the crystal conducts best. That polarisation's ε₁ first rises through zero at 1.02 eV, but with an ε₂ of 36 that is too damped to count as a plasmon. That polarisation has no plasmon up to 22 eV.", "For light polarised along b, the ε₂ of the transitions between bands is already over 1 at 0.3 eV, the lowest energy that is looked at, so no onset is given.", "At 633 nm, by axis, ε is 7.8 + 12i along a, −2.9 + 15i along b and 0.72 + 17i along c. Depending on the polarisation, it reflects 39% along a, 53% along b and 50% along c, a contrast of 14 points.", "The absorption of a small sphere of it in water has no strong, clear peak between 0.5 and 5 eV, but rises to 30 μm² per μm³ by 5 eV. The sphere's plasmon needs ε₁ near −3.5 and a small ε₂.", "From 0.75 eV to 2.15 eV, ε₁ is negative for one polarisation and positive for another, and that is the widest of several such stretches. But to count as hyperbolic it has to be larger in size than ε₂ in both, and no such range is 0.05 eV wide. Within that stretch it comes nearest at 0.84 eV, where ε is 4.2 + 13i along a, −0.99 + 41i along b and −10 + 33i along c.", "The order of its spins splits polarisations that the structure makes alike, so its contrast between polarisations and any hyperbolic range may owe something to that order, and aren't given as values."]}, "run_times": {"this_property": ["r²SCAN single point with independent-particle optics (12 atoms, 972 k-points, 486-point k-mesh for the optics, 75 bands, k·p interpolation between the k-points, spin-polarised): 48 s on 16 vCPUs (AMD EPYC)."]}}